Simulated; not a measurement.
{"formula": "TlMnAlF6", "space_group": "Imma", "property": "magnetic ordering temperature, exchange couplings and magnons", "method": {"name": "r²SCAN+U (U = 1.7 eV on Mn) fit to collinear orders' energies, with a classical Monte Carlo", "program": "The DFT code and UppASD 6.0.2", "known_error": "On oxides and fluorides with a U it was mostly too low, and came within a quarter of the measured ordering temperature for 7 of 9 in our first test but only 1 of 11 in a second, where it gave 0.1 to 2 times the measured one, and it was far too high for a ferromagnetic iodide."}, "notes": ["These values belong to the calculated collinear order, which may well not be the real one, and another order would have others.", "The couplings are from the energies of collinear orders, with the relaxed crystal held. 14 runs were made, in cells of up to 36 atoms. The k-meshes have 24 to 48 points.", "The Curie–Weiss temperature is much rougher than an ordering temperature, and can have the wrong sign where couplings compete.", "A coupling's neighbours are the number of such pairs that an atom of its first site has, on average.", "With the same couplings, quantum spins S would have mean-field and Curie–Weiss temperatures (S + 1)/S times as large as these classical ones.", "With a U the couplings and magnons may still be too strong. Classical spins order too low, which can hide that in the temperature.", "The values leave out spin–orbit coupling.", "The remaining notes are on the crystal's structure and ground state.", "In our tests on five chlorides and bromides, the gap in r²SCAN with a U was up to 1.5 eV too narrow. We have tested no fluoride, whose gap may be several eV too narrow.", "With spin–orbit coupling a gap in r²SCAN+U is usually too narrow, so it needn't be nearer the real one than the gap without.", "r²SCAN+U can choose the wrong magnetic order, or give one to a crystal that really has none."], "caution": "Some of these results are doubtful; see the notes after them.", "values": {"neel_temperature_K": null, "mean_field_temperature_K": 20, "curie_weiss_temperature_K": -20, "model_keeps_the_order": true, "magnon_bandwidth_meV": 2.1, "fastest_magnon_speed_km_per_s": 1.1, "mean_spins_with_what_they_induce_μB": {"Mn": 5.0}, "chief_couplings": [{"pair": "Mn–Mn", "distance_Å": 3.64, "neighbours": 2, "spins": "opposed", "J_meV": -2.59}]}, "structure": {"cell": {"a": 7.143, "b": 7.284, "c": 10.087}, "sites": [["Tl", "4e", 0, 0.25, 0.6283], ["Mn", "4a", 0, 0, 0], ["Al", "4c", 0.25, 0.25, 0.25], ["F", "4e", 0, 0.25, 0.2773], ["F", "4e", 0, 0.25, 0.8984], ["F", "16j", 0.2264, 0.0754, 0.1258]], "relaxed_in": "r²SCAN+U (U = 1.7 eV on Mn)", "starting_structure": "a guess, made by putting other elements into another crystal's structure, and relaxing or resizing it with learned potentials"}, "ground_state": {"method": "r²SCAN+U", "program": "dft", "energy_above_hull_meV_per_atom": 0, "magnetic_order": "antiferromagnetic"}, "notes_on_the_results": {"notes": ["They are fitted to E = −Σ J e·e over pairs of unit vectors, so a positive J favours parallel spins. There are 6 couplings, out to 7.3 Å, which take in those of longer bonds. Of the couplings, 5 are too small to tell from none, and taken as none. The fit misses the energies by 0.01 meV per spin, where those energies span 5.2 meV per spin.", "All of one atom's couplings add up to: Mn +5.19 meV. In such a sum each counts as positive where it favours this order. In the model, parallel spins lie 5.2 meV per spin above this order, with the structure held.", "In the model this order is stable against every small turn, so no spiral, canting or other order lies lower.", "In a classical Monte Carlo (UppASD) it orders at 0.68 K, against 20 K in mean field. Its couplings of over a twentieth of the strongest join the spins only into chains. The Monte Carlo's figure then rests on what little holds the order together, and on the shape of the sample that was simulated, so it isn't given as a value. Whether and where the real crystal orders would also depend on quantum fluctuations and on the anisotropy, which is left out.", "The magnons are from linear spin-wave theory without anisotropy. The long waves' speed in the slowest direction couldn't be settled."]}, "run_times": {"this_property": ["r²SCAN+U single point, 2 runs (18 atoms, 48 k-points, spin-polarised): 30 to 35 s each on 4 vCPUs (Intel Xeon).", "r²SCAN+U single point, 12 runs (36 atoms, 24 k-points, spin-polarised): 8 to 47 s each on 16 vCPUs (Intel Xeon), summing to 3.5 min.", "UppASD, classical Heisenberg Monte Carlo temperature scan with the model's ground state and spin waves (2 spins and 2 couplings per cell, supercells of some thousands of spins): 21 s on 16 vCPUs (AMD EPYC).", "Together these used 65 vCPU-minutes."]}}